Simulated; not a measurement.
{"formula": "Zr3Mo", "space_group": "P4/mmm", "property": "plasma frequency and Fermi velocity", "method": {"name": "r²SCAN", "program": "The DFT code and BoltzTraP2 26.3.1", "known_error": "In our tests on 28 metals, its plasma frequencies missed the measured ones by 13% in the median and were mostly too high, most of all in the magnets Fe and FeSn, at 1.7 and 2.6 times the measured."}, "notes": ["BoltzTraP2 interpolated the bands from 228 irreducible k-points. The sums over the Fermi surface are at 300 K, without spin–orbit coupling. The plasma frequency is Drude's, unscreened. All electrons are taken to have one mean free path λ, which isn't calculated. Correlations that make electrons heavier are left out."], "caution": "The crystal's structure or ground state is in some doubt; see the notes after the results.", "structure": {"cell": {"a": 3.382, "c": 7.323}, "sites": [["Zr", "1a", 0, 0, 0], ["Zr", "2h", 0.5, 0.5, 0.2845], ["Mo", "1b", 0, 0, 0.5]], "relaxed_in": "r²SCAN", "starting_structure": "a calculated one from the Alexandria database"}, "values": {"plasma_frequency_eV": 5.47, "rms_fermi_velocity_1e5_m_per_s": 4.13, "resistivity_times_mean_free_path_1e-16_ohm_m2": 7.15, "lowest_plasma_frequency_eV": 4.41, "highest_plasma_frequency_eV": 5.93, "resistivity_times_mean_free_path_along_best_axis_1e-16_ohm_m2": 5.92, "resistivity_times_mean_free_path_along_worst_axis_1e-16_ohm_m2": 12.2}, "ground_state": {"method": "r²SCAN", "program": "dft", "energy_above_hull_meV_per_atom": 98, "magnetic_order": "none"}, "notes_on_the_results": {"notes": ["The plasma frequency is 5.93 eV in the ab plane and 4.41 along c, with a root mean square of 5.47. On their own k-mesh, these sums have 1.41 states per eV and atom at the Fermi level.", "The resistivity times λ is 5.92 × 10⁻¹⁶ Ω m² in the ab plane and 12.2 along c, with a harmonic mean of 7.15.", "The remaining notes are on the crystal's structure and ground state.", "Another structure of this formula, one from Alexandria in space group Imm2, lies 38 meV per atom below the crystal."]}, "run_times": {"this_property": ["r²SCAN single point with band energies, 3 runs (4 atoms, 512 k-points): from 11 s (bands at 105 k-points) to 28 s (bands at 320 k-points) on 4 vCPUs (Intel Xeon), summing to 53 s.", "BoltzTraP2, band interpolation and Boltzmann transport, 2 runs (4 atoms, 6 bands): 7 s (105 irreducible k-points) and 8 s (228 irreducible k-points) on 4 vCPUs (AMD EPYC).", "Together these used 4.5 vCPU-minutes."]}}